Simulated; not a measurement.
{"formula": "Zn3Ta2O8", "space_group": "C2/c", "property": "barrier to an ion's migration", "of": {"ion": "Zn", "charge": 2, "mechanism": "interstitial", "path": "the easiest"}, "method": {"name": "HSE06 in a supercell, on paths from nudged elastic bands in the learned potential PET-MAD", "program": "The DFT code, with UPET 0.3.1 and ASE 3.30 for the paths", "known_error": "In our tests on 21 barriers of charged defects in insulators, nearly all of them vacancies, HSE06 missed the measured one by 0.16 eV on average and was too low in 17, where r²SCAN missed by 0.13 eV."}, "notes": ["The barrier is the least energy, above the lowest form of one isolated interstitial, at which the hops that were found join into an endless path. The energy to make the interstitial, its binding to other defects, and zero-point motion are left out.", "The supercell has 78 atoms and repeats every 8.9 Å, with the crystal's lattice held. The interstitial is made by adding Zn²⁺, against a uniform background charge, so no polaron goes with it. The lattice is r²SCAN's, and HSE06's own could give another barrier. The potential has no notion of charge, so its own energies may be those of another charge.", "The potential's own figures, the hops' lengths and the size corrections come from structures that the learned potential PET-MAD relaxed and DFT didn't. The potential was trained on r²SCAN, and has no notion of charge.", "Each energy has its own size correction, for the strain between the defect and its periodic copies, which the potential finds in a cell of 312 atoms. By a sum over point charges, the charge's interaction with its copies makes the barrier too low by about 0.5 eV divided by the static permittivity, which wasn't calculated.", "HSE06 samples the supercell's whole zone with one special k-point.", "An element's sites are numbered in the order in which the structure lists them.", "The search follows a limited number of forms and hops, and can miss a lower path.", "Fixed settings of the search for hops, unless a run says otherwise: BFGS relaxes the defect's forms to 0.015 eV/Å or for 150 steps, whichever comes first. Each hop is first relaxed halfway along, in up to 5 of the roomiest ways past the atoms in between. Only hops that may bear on a barrier, and a few more, get a band, by one of those ways. Another way gets one only if its middle lies below that band's top, so a lower way can be missed. A band starts with 5 to 9 images between its ends, and has springs of 1 eV/Å² and the improved tangent. FIRE moves it to 0.3 eV/Å or for 25 steps, and then, with its top image climbing and looser limits for the others, to 0.04 eV/Å or for 80 steps. A band that passes a resting place is split there. A top image that hasn't settled is then moved on its own, by BFGS. A hop is given up if its ends relax to other places, if over 0.12 eV/Å is left on its top image, or if an atom jumps over 2.2 Å between images. In a larger cell BFGS relaxes each form and saddle to 0.01 eV/Å or for 110 steps, with a saddle kept from moving along its band. Any band still running 120 minutes into the search is stopped, and so is any relaxation at 180 minutes.", "Fixed settings of DFT's correction of a hop: it takes up to 10 quasi-Newton steps, which start from the potential's force constants and move no atom over 0.2 Å. They end once the next is predicted to change the energy by under 0.02 eV, or 0.06 after the last that is allowed, and that change is added. A saddle whose first forces reach 0.15 eV/Å (rms) is also tested by a step off it, if any step is left. HSE06 takes its own such steps after the semilocal functional's, from that one's geometry and force constants wherever it has settled the cell.", "The values leave out spin–orbit coupling.", "The remaining notes are on the crystal's structure and ground state.", "In a wide-gap oxide of Ti, V, Nb, Ta, Mo or W, the gap in r²SCAN is typically 0 to 15% below the measured edge of absorption, by our tests."], "structure": {"cell": {"a": 8.866, "b": 8.41, "c": 9.504, "beta": 116.1}, "sites": [["Zn", "4e", 0, 0.2378, 0.25], ["Zn", "8f", 0.1579, 0.4778, 0.9954], ["Ta", "8f", 0.0813, 0.1424, 0.6272], ["O", "8f", 0.04, 0.1014, 0.1045], ["O", "8f", 0.0548, 0.3639, 0.5905], ["O", "8f", 0.15, 0.1345, 0.8552], ["O", "8f", 0.1968, 0.3767, 0.3547]], "relaxed_in": "r²SCAN", "starting_structure": "a calculated one from the Materials Project"}, "values": {"barrier_eV": 0.54, "path_crosses_the_crystal": "along c", "hops_calculated_in_DFT": [{"between": "form D and form E", "length_Å": 0.92, "saddle_above_the_lowest_form_eV": 0.42}, {"between": "form B and form E", "atoms_move_by_Å": [1.57, 1.34], "saddle_above_the_lowest_form_eV": 0.54}, {"between": "form D and form E", "atoms_move_by_Å": [1.75, 1.34, 1.03], "saddle_above_the_lowest_form_eV": 0.54}, {"between": "form C and form E", "atoms_move_by_Å": [1.86, 1.34, 1.16], "saddle_above_the_lowest_form_eV": 0.54}, {"between": "form C and form D", "atoms_move_by_Å": [2.57, 1.73, 1.16], "saddle_above_the_lowest_form_eV": 0.54}], "energy_above_the_lowest_form_eV": {"form A": 0.0, "the form that turned up along a path": 0.01, "form E": 0.41}, "neighbours_of_the_ion_that_moves_farthest": {"at_the_limiting_saddle": "3 O at 1.82 to 1.96 Å", "nearest_other_atom_there": "O at 2.53 Å", "nearest_O_there_had_they_not_moved": "1.62 to 2.02 Å"}, "size_correction_in_the_barrier_eV": 0.1, "by_the_learned_potential_alone": {"barrier_eV": 0.5, "energies_along_the_limiting_hop_without_size_correction_eV": [0.14, 0.21, 0.21, 0.27, 0.38, 0.45, 0.34], "limiting_hop_bows_by_Å": 0.0}}, "ground_state": {"method": "r²SCAN", "program": "dft", "energy_above_hull_meV_per_atom": 0, "magnetic_order": "none"}, "notes_on_the_results": {"notes": ["As the potential relaxes it, without DFT, the interstitial can rest in several forms. The lowest turned up only along one of the paths, and is spread out, with 3 Zn atoms off their sites in place of 2, whose sites span 2.86 Å. Form A, which is as low, is a pair of Zn atoms 5.32 Å apart, in place of one on a site of Zn2. Form B, which is 0.21 eV higher, is at (0.31, 0.12, 0.18), with 4 O at 1.97 to 2.02 Å, 2 more O at 2.43 to 2.78 Å and 3 Ta at 2.84 to 3.27 Å. Form C, which is 0.22 eV higher, is a pair of Zn atoms 2.64 Å apart, in place of one on a site of Zn2. Form D, which is 0.24 eV higher, is a pair of Zn atoms 2.68 Å apart, in place of one on a site of Zn2. Form E, which is 0.38 eV higher, is a pair of Zn atoms 3.01 Å apart, in place of one on a site of Zn2. Form F is 0.34 eV higher.", "The path also needs 1 other kind of hop, with a lower saddle, which this calculation left to the potential.", "For comparison, r²SCAN by the DFT code puts the limiting saddle 0.50 eV above the same form of the interstitial, with the same correction for the cell's size, where HSE06 has 0.54.", "On the interstitial as r²SCAN had relaxed it, HSE06 found forces of 0.21 eV/Å (rms), and took 1 step, which moved atoms by up to 0.10 Å. On the saddle as r²SCAN had relaxed it, HSE06 found forces of 0.21 eV/Å (rms), and took 1 step, which moved atoms by up to 0.05 Å.", "Of 80 candidate hops, the potential has a finished band for 57. With no correction for the cell's size, it has the limiting hop's top at 0.45 eV. The lowest hops that this calculation left to the potential are one from form B to form C, of 1.16 Å, with its top at 0.18 eV; one from form B to form D, of 1.03 Å, at 0.23 eV; one from form A to form B, of 1.26 Å, at 0.27 eV. Those with no finished band include one from form B to form D, in which 2 atoms move, by 3.72 and 1.73 Å, whose roughly relaxed middle lies at 0.56 eV.", "In the supercell the potential has 0.44 eV for the saddle that limits its own easiest path, and on the same structures, with no atom moved, a second potential, PET-OMat, has 0.36 eV."]}, "run_times": {"this_property": ["HSE06 single point, 22 runs: from 13 s (26 atoms, 9 k-points) to 68 s (79 atoms, 1 k-point, charged cell) on 16 vCPUs (AMD EPYC), summing to 20 min.", "r²SCAN single point, 17 runs: from 7 s (26 atoms, 9 k-points) to 23 s (79 atoms, 1 k-point, charged cell) on 4 vCPUs (AMD EPYC), summing to 5.3 min.", "The learned potential PET-MAD, relaxations and nudged elastic bands for an interstitial's hops, then single points of the smaller cell in PET-OMat (79 atoms, at least 57 paths, minima and saddles relaxed again with 313 atoms): 2.2 h on 16 vCPUs (AMD EPYC).", "The learned potential PET-MAD, finite-difference Hessian to precondition DFT's steps, 8 runs (79 atoms): 49 to 80 s each on 4 vCPUs, summing to 7.5 min.", "Together these used 41 vCPU-hours."]}}